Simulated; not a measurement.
{"formula": "BaO2", "space_group": "I4/mmm", "property": "point defect", "of": {"defect": "C on O's site"}, "method": {"name": "DD-RSH-CAM supercell at one k-point, with the atoms held where r²SCAN left them after a search in PBEsol, and corrected for its size", "program": "VASP 6.6.1, with our DFT code for the band gap and the permittivities, and pydefect 0.10.1 for the correction", "known_error": "Four deep acceptors' levels were 0.4 to 1.2 eV deeper than measured."}, "notes": ["Charges from +4 to −2 were calculated, in a supercell of 48 atoms whose images lie 10.3 Å apart. There, at one mean-value k-point, away from Γ, VASP relaxed 21 defect structures with PBEsol, and then, with r²SCAN, the best at each charge that the defect held. A relaxation stops, often at its first step in the second functional, once it is predicted to gain under 4 meV more in the first or 8 meV in the second, and that gain is counted. One that runs out of steps may have up to 50 meV left. The size correction (after Kumagai and Oba) uses a static permittivity of 13.0 to 14.5 by axis.", "Each charge's spin was chosen in PBEsol, at a k-point that splits degenerate levels, so a higher one may be the true one. Only the nearest neighbours are listed, so longer bonds may be left out.", "The remaining notes are on the crystal's structure and ground state.", "The gap in r²SCAN is typically 20 to 30% too narrow, by our tests."], "caution": "Some of these results are doubtful; see the notes after them.", "values": {"host_band_gap_eV": 5.65, "stable_charges": [1, 0, -1], "further_charges_may_be_stable": true, "transition_levels": [{"charges": "+1/0", "above_valence_band_eV": 2.37, "below_conduction_band_eV": 3.28}, {"charges": "0/-1", "above_valence_band_eV": 5.26, "below_conduction_band_eV": 0.39}]}, "structure": {"cell": {"a": 3.81, "c": 6.858}, "sites": [["Ba", "2a", 0, 0, 0], ["O", "4e", 0, 0, 0.3921]], "relaxed_in": "r²SCAN", "starting_structure": "a measured one from the Crystallography Open Database"}, "ground_state": {"method": "r²SCAN", "program": "our DFT code", "energy_above_hull_meV_per_atom": 0, "magnetic_order": "none"}, "notes_on_the_results": {"notes": ["VASP then ran DD-RSH-CAM on six of the defect's structures and on the perfect cell, with the atoms held. Those are the states that were stable in r²SCAN or might become so, and the hybrid hasn't tested any other charge. The valence-band top is the perfect cell's highest level, moved by r²SCAN's step from its k-point to the true top, and the gap of 5.6 eV is DD-RSH-CAM's by our DFT code. DD-RSH-CAM's share of exact exchange falls from 100% at short range to 30% at long range, which is the inverse of the crystal's electronic permittivity, and is half way between at 0.3 Å.", "A charge of +2 isn't counted, since its last carriers may belong to the host, and stay near the defect only in so small a cell. But it may be a real state of the defect.", "As the Fermi level rises through the gap, the defect's charge seems to go from +2 to +1, then 0, then −1. (+2/+1) isn't settled, and came out 1.66 eV above the valence-band top and 3.99 eV below the conduction-band bottom. (+1/0) lies 2.37 eV above the valence-band top and 3.28 eV below the conduction-band bottom. (0/−1) lies 5.26 eV above the valence-band top and 0.39 eV below the conduction-band bottom.", "Counting from the valence-band top, the study from r²SCAN's energies, in HSE06's gap of 3.8 eV, has (+1/0) at 1.13 eV; (0/−1) at 3.69 eV. That puts (+1/0) 2.69 eV and (0/−1) 0.12 eV below HSE06's conduction-band bottom.", "At a charge of −1, with one unpaired electron and 46% of the atoms' spin on one C, it has 2 O at 1.35 to 1.41 Å, where O had 1 O at 1.48 Å, and one O atom has moved 2.2 Å towards the defect's site. At a charge of 0, it has 2 O at 1.29 to 1.33 Å, where O had 1 O at 1.48 Å, and one O atom has moved 2.4 Å towards the defect's site. At a charge of +1, with one unpaired electron and 89% of the atoms' spin on one C and two O, it has 2 O at 1.25 Å, where O had 1 O at 1.48 Å, and one O atom has moved 2.3 Å towards the defect's site. At a charge of +2, with two unpaired electrons and 70% of the atoms' spin on two O and one C, it has 2 O at 1.25 Å, where O had 1 O at 1.48 Å, and one O atom has moved 2.3 Å towards the defect's site.", "In DD-RSH-CAM some of the charge is in a band at a charge of +4, so that state is left out.", "At a charge of +2, DD-RSH-CAM leaves a force of 3.8 eV/Å, net of any in the perfect cell, on an atom, so that state might gain up to some tenths of an eV by relaxing.", "In the study in r²SCAN, the last electron at a charge of −1 is bound hardly more deeply, if at all, than one that traps itself in the perfect crystal, which gains perhaps 1.59 eV with its self-interaction avoided. So it may belong or pass to the host, and that charge may not be stable. In our tests on nine oxides of Zn, Cd or main-group metals, DD-RSH-CAM's gap was always wider than the measured one, by 0.7 eV on average. So this gap may be too wide, and levels may lie nearer one edge or both than is given.", "The remaining notes are on the crystal's structure and ground state.", "Learned potentials relaxed some other structures of this formula and put them higher, and DFT didn't calculate them, so one may still be lower."]}, "run_times": {"this_property": ["Our DFT code, r²SCAN DFPT permittivity and Born charges with their ground state (3 atoms, 7×7×7 k-mesh, 7×7×7 k-mesh for the density and further k-points of its own for the field's response): 11 s on 4 vCPUs (AMD EPYC).", "Our DFT code, RPA@r²SCAN dielectric matrix at one q-point with its ground state (3 atoms, 2×2×2 k-mesh, 447 empty bands, 150 eV screening cutoff): 5 s on 4 vCPUs (AMD EPYC).", "Our DFT code, DD-RSH-CAM single point (3 atoms, 6×6×6 k-mesh): 9 s on 16 vCPUs (AMD EPYC).", "Our DFT code, DD-RSH-CAM's screened stand-in single point with band energies (3 atoms, 6×6×6 k-mesh, bands at 1 k-point): 7 s on 16 vCPUs (AMD EPYC).", "Our DFT code, r²SCAN single point (3 atoms, 200 k-points): 3 s on 4 vCPUs (Intel Xeon).", "Our DFT code, HSE06 single point with band energies (3 atoms, 6×6×6 k-mesh, bands at 1 k-point): 5 s on 16 vCPUs (AMD EPYC).", "Our DFT code, r²SCAN single point with band energies (3 atoms, 432 k-points, bands at 4 k-points): 2 s on 4 vCPUs (AMD EPYC).", "Our DFT code, r²SCAN DFPT Γ-point phonons, permittivity and Born charges with their ground state (3 atoms, 7×7×7 k-mesh, 7×7×7 k-mesh for the density and further k-points of its own for the field's response): 7 s on 4 vCPUs (AMD EPYC).", "pydefect, finite-size charge corrections, 28 runs: 2 to 3 s each on 4 vCPUs, summing to 60 s.", "Its runs, timed or not, include those on the perfect crystal, and the semilocal search for the defect's structures."]}}